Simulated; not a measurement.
{"formula": "UCoGa", "space_group": "P-62m", "property": "surface energy and work function", "of": {"face": "(1 0 -1 0)", "termination": "half a plane of UCoGa, with Ga at 1.35 Å beneath it as cut"}, "method": {"name": "r²SCAN on a slab", "program": "dft", "known_error": "In our r²SCAN tests on four faces of Fe and Ni, work functions were 0.25 to 1.0 eV too low, and Fe's mean surface energy matched measurement; other magnets' are untested."}, "notes": ["The slab was started in the crystal's magnetic order, and no other was tried at the face.", "Its f electrons can settle in other orbitals than the crystal's, which isn't checked directly. In our tests that moved a metal's surface energy by about 0.1 J/m², and made an oxide's far too high.", "The surface stress is rough: in our test on one face of a metal, it went from 0.8 to 1.9 N/m with the mesh and the thickness.", "The moments are sizes, for each element's outermost atoms, however deep those lie. Each is within a sphere whose radius is about 0.4 of its atom's shortest bond, so a change in that bond at the face changes the value by that alone.", "The cut leaves half of one plane on each side, and a face that ends in a whole plane can have very different values.", "The cut breaks 15.3 U–Co (2.79 to 2.83 Å), 15.3 U–Ga (3.15 Å), 11.5 Co–Ga (2.51 to 2.60 Å), 7.7 Ga–Ga (2.70 Å) and 7.7 U–U (3.42 Å) bonds per nm², for the two new faces together.", "The slab is bare and stoichiometric. A learned potential (PET-OMat) chose its cut and starting positions, from which r²SCAN relaxed it. A reconstruction may have been missed, and no other thickness was tried.", "The values leave out spin–orbit coupling.", "The remaining notes are on the crystal's structure and ground state.", "A partly filled 5f shell has several states in r²SCAN, and a calculation can end in one that is up to 0.1 eV per atom above the lowest, with another gap and another ranking of the magnetic orders. In our tests, r²SCAN's volumes for metals with moments on uranium ran from 4% too small to 7% too large.", "DFT can miss strong correlation in the 5f bands of uranium, so the real states at the Fermi level may be quite different.", "r²SCAN can give a metal moments that are too large, or that the real one lacks, and can choose the wrong order."], "caution": "Some of these results are doubtful; see the notes after them.", "values": {"surface_energy_J_per_m2": 1.73, "work_function_eV": 3.6, "tensile_surface_stress_averaged_over_directions_N_per_m": 1.0, "outer_atoms_move_out_from_slab_middle_A": {"Co": -0.57, "U": -0.06, "Ga": 0.03}, "moment_within_spheres_of_topmost_atoms_μB": {"U": 2.46, "Co": 0.28}, "their_moment_within_spheres_in_the_crystal_μB": {"U": 1.81, "Co": 0.65}}, "structure": {"cell": {"a": 6.631, "c": 3.931}, "sites": [["U", "3f", 0.4272, 0, 0], ["Co", "1a", 0, 0, 0], ["Co", "2d", "1/3", "2/3", 0.5], ["Ga", "3g", 0.7652, 0, 0.5]], "relaxed_in": "r²SCAN", "starting_structure": "a calculated one from the Materials Project", "slab": {"atoms": 36, "thickness_A": 11.5, "surface_cell": {"a": 3.93, "b": 13.26, "gamma": 90.0}}}, "ground_state": {"method": "r²SCAN", "program": "dft", "energy_above_hull_meV_per_atom": 0, "magnetic_order": "ferrimagnetic"}, "notes_on_the_results": {"notes": ["Those differ slightly, which adds to the error of any difference between the runs, and can by itself fail a check.", "Relaxing forms new U–Co bonds of 2.14 Å in place of severed ones.", "Another cut of this face gives 1.68 J/m², as the mean of its two sides.", "The remaining notes are on the crystal's structure and ground state.", "The ground state's moments on uranium are the spins alone, without the orbital moments that spin–orbit coupling brings. The real moments on uranium, and their order, may be quite different, and in many such metals they vanish."]}, "run_times": {"this_property": ["The learned potential PET-OMat, first guess at the structure, which DFT may not use (9 atoms): 10 s on 4 vCPUs (AMD EPYC).", "The learned potential PET-OMat, screening and relaxations of candidate slabs, 3 runs (at most 96 atoms): from 35 s (1 face) to 3.0 min (11 faces) on 16 vCPUs, summing to 4.5 min.", "r²SCAN relaxation in a fixed cell (45 atoms, 25 k-points, spin-polarised, cell with vacuum, 6 steps): 2.5 min on one H100 GPU.", "r²SCAN single point (45 atoms, 64 k-points, spin-polarised, cell with vacuum): 2.4 min on one H100 GPU.", "r²SCAN single point, 2 runs (9 atoms, spin-polarised): 5.3 min (1,512 k-points) and 9.4 min (1,664 k-points) on 16 vCPUs.", "r²SCAN relaxation in a fixed cell, 2 runs (spin-polarised, cell with vacuum): 2.9 min (18 atoms, 60 k-points, 5 steps) and 9.1 min (36 atoms, 30 k-points, 7 steps) on 16 vCPUs (Intel Xeon).", "r²SCAN relaxation in a fixed cell (27 atoms, 36 k-points, spin-polarised, cell with vacuum, 5 steps): 2.7 min on 4 vCPUs (Intel Xeon 6975P-C).", "r²SCAN single point, 5 runs (spin-polarised): from 51 s (9 atoms, 1,377 k-points) to 6.9 min (36 atoms, 70 k-points, cell with vacuum) on 16 vCPUs (Intel Xeon), summing to 19 min.", "Together these used 14 vCPU-hours and 5.0 min of an H100.", "These runs were for 4 cuts of its faces together."]}}